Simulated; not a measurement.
{"formula": "TlSe", "space_group": "I4/mcm", "property": "relaxed structure and ground state", "method": {"name": "r²SCAN+D4", "program": "dft", "in_general": "The crystal is relaxed with density functional theory in a plane-wave PAW code, using r²SCAN+D4, with spin. That is r²SCAN, a meta-GGA functional, with the D4 correction for dispersion forces. DFT starts from a learned potential's guess (PET-MAD or PET-OMat) where that lies near the starting structure, and from the starting structure too where the guess goes far. A few collinear magnetic orders are tried wherever a moment survives, and the relaxation keeps the starting symmetry unless such an order lowers it. All this is at 0 K, for perfectly ordered crystals, without zero-point energy, spin–orbit coupling or a Hubbard U. D4 adds an attraction between pairs of atoms, whose strength goes by their elements, their numbers of neighbours and their estimated charges, and a term for triples. For many elements the pairs' strength can change abruptly with the number of neighbours, which put steps of up to 40 meV per atom in the energies of their measured crystals as we scaled the cells. Such steps turned up with Be, Na, Mg, K, Ca, Cr, Mn, Fe, Co, Ni, Rb, Sr, Tc, Ru, Pd, In, Sn, Cs, Ba, Eu, Re, Os, Tl and Pb, though seldom with some of them. Smaller ones, of up to about 7 meV per atom, also turned up with some of the other elements, most often Mo and W.", "caveats": ["Spin–orbit coupling, which is left out, may narrow or close this gap. In our tests on 202 insulators with thallium, pooled over methods from PBE and r²SCAN to hybrids and G₀W₀, it took 0.15 eV off the gap in the median, and up to 1.0."]}, "notes": ["The dispersion term of r²SCAN+D4 can change abruptly with an atom's number of neighbours. As we scaled measured crystals' cells, this put steps of up to 13 meV per atom in the energies of some with Tl. We didn't check this crystal or its elements' references for such a step. One could make its cell and energy wrong."], "structure": {"cell": {"a": 8.141, "c": 7.115}, "sites": [["Tl", "4a", 0, 0, 0.25], ["Tl", "4b", 0, 0.5, 0.25], ["Se", "8h", 0.1763, 0.6763, 0]], "relaxed_in": "r²SCAN+D4", "starting_structure": "a measured one from the Crystallography Open Database", "before_relaxation": {"space_group": "I4/mcm", "cell": {"a": 8.02, "c": 6.971}, "sites": [["Tl", "4a", 0, 0, 0.25], ["Tl", "4b", 0, 0.5, 0.25], ["Se", "8h", 0.1784, 0.6784, 0]]}}, "values": {"volume_Å3_per_atom": 29.47, "density_g_per_cm3": 7.98, "formation_energy_eV_per_atom": -0.383, "band_gap_eV": 0.4, "least_direct_gap_eV": 1.01, "magnetic_order": "none"}, "measured": ["Measured at an unlisted temperature: a = 8.020 Å and c = 6.971 Å (Bradtmöller et al., Zeitschrift für anorganische und allgemeine Chemie 620, 1073, 1994; COD 1523293). The relaxed volume is 5.2% larger. In the measured cell, the relaxed fractional coordinates put every atom within 0.03 Å of its measured place."], "notes_on_the_results": {"notes": ["Relaxed TlSe: space group I4/mcm, 8 atoms in the primitive cell, 29.47 Å³ per atom, 7.98 g/cm³", "Neighbours: Tl1 has 8 Se at 3.49 Å and 2 Tl at 3.56 Å. Tl2 has 4 Se at 2.70 Å [TlSe₄ tetrahedron, angles 98 to 116°]. Se has 6 Tl (2 at 2.70 and 4 at 3.49 Å, the nearest two 82° apart).", "Formation energy: −0.383 eV per atom, from hcp Tl (space group P6_3/mmc) and trigonal Se (space group P3_121).", "Magnetism: no moments survive from a start with parallel spins.", "Band gap (r²SCAN+D4): 0.40 eV, indirect, from the zone-boundary point k = (1, 0, 0) to a point near k = (0.5, 0.5, 0.26). The least direct gap is 1.01 eV, at a point near k = (0, 0, 0.86). Spin–orbit coupling, which is left out, may narrow or close this gap. In our tests on 202 insulators with thallium, pooled over methods from PBE and r²SCAN to hybrids and G₀W₀, it took 0.15 eV off the gap in the median, and up to 1.0. Here k is in the reciprocal axes of the conventional cell."]}, "run_times": {"this_calculation": ["r²SCAN+D4 single point, 3 runs (8 atoms, 45 k-points): from 4 s (light settings) to 32 s (spin-polarised) on 4 vCPUs, summing to 46 s.", "r²SCAN+D4 relaxation, 2 runs (8 atoms): 33 s (72 k-points, 6 steps) and 39 s (192 k-points, 4 steps) on 4 vCPUs (AMD EPYC).", "r²SCAN+D4 single point with band energies, 5 runs (8 atoms, 5×5×5 k-mesh): from 6 s (bands at 10 k-points) to 12 s (bands at 60 k-points) on 4 vCPUs (AMD EPYC), summing to 42 s.", "Together these used 11 vCPU-minutes."]}}